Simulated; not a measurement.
{"formula": "Zr6PtIn2", "space_group": "P-62m", "property": "orbital make-up of the electronic states", "method": {"name": "r²SCAN, with Löwdin's projections of the states", "program": "our DFT code", "known_error": "In our tests on 61 crystals, our DFT code and VASP agreed within 0.05 eV on a centre and 1 point on a share nine times in ten, but another choice of orbitals often changes a share by 10 to 60% of itself, and typically moves a centre by 0.1 eV, or by 0.3 for an early metal's d and 0.7 for a metal's p."}, "notes": ["Our DFT code projects the states on free atoms' orbitals, made orthogonal by Löwdin's method, and our own script averages over energy, so counts and shares are approximate.", "A shell's centre is the mean energy of the middle 80% of its filled states, over all its element's atoms, and its marks are the means around their 10% and 90% points. Its count includes its share of the bonds, so a formally empty shell has one too.", "Energies are from the Fermi level, and states are counted down to −12 eV, or −17 for Zr 4d, In 5s and In 5p. A shell may have gaps between its marks, so its centre is a mean and needn't be a level. Weight in a distant band can pull a mark far out, and the centre too.", "Densities of states are of both spins, and are converged to about 5%, except beside narrow peaks and in dips. Those at the Fermi level are averaged over about 0.1 eV, so beside a steep edge they take in its tail.", "The rest of the states lies in shells that aren't named, such as most elements' outer s, or in no orbital, as between the atoms. Most metals' empty p shells aren't projected on, so their neighbours' counts and shares take in part of that weight.", "These states are calculated without spin–orbit coupling, which would split In 5p and Pt 5d."], "caution": "The crystal's structure or ground state is in some doubt; see the notes after the results.", "structure": {"cell": {"a": 8.169, "c": 3.474}, "sites": [["Zr", "3f", 0.3957, 0, 0], ["Zr", "3g", 0.7438, 0, 0.5], ["Pt", "1a", 0, 0, 0], ["In", "2d", "1/3", "2/3", 0.5]], "relaxed_in": "r²SCAN", "starting_structure": "a calculated one from the Alexandria database"}, "values": {"filled_shells": {"Zr 4d": {"electrons_per_atom": 3.0, "centre_eV": -1.44, "lower_mark_eV": -4.5, "upper_mark_eV": -0.2}, "Pt 5d": {"electrons_per_atom": 8.7, "centre_eV": -4.37, "lower_mark_eV": -4.8, "upper_mark_eV": -3.2}, "In 5s": {"electrons_per_atom": 1.2, "centre_eV": -5.8, "lower_mark_eV": -7.1, "upper_mark_eV": -2.8}, "In 5p": {"electrons_per_atom": 2.5, "centre_eV": -1.99, "lower_mark_eV": -4.4, "upper_mark_eV": -0.5}}, "states_at_the_fermi_level_per_eV_per_atom": 0.87, "mean_states_per_eV_per_atom_in_ranges_from_the_fermi_level": {"−1.5 to 0 eV": 1.15, "−0.3 to 0 eV": 1.19, "0 to 0.3 eV": 0.73, "0 to 1.5 eV": 0.76}, "shares_at_the_fermi_level_percent": {"Zr 4d": 76, "In 5p": 7, "Pt 5d": 2, "the rest": 14}, "states_at_the_fermi_level_per_eV_per_atom_of_its_element": {"Zr 4d": 0.99, "Pt 5d": 0.16, "In 5s": 0.019, "In 5p": 0.28}}, "ground_state": {"method": "r²SCAN", "program": "our DFT code", "energy_above_hull_meV_per_atom": 15, "magnetic_order": "antiferromagnetic", "kind_of_order_is_decided_in_this_method": false}, "notes_on_the_results": {"notes": ["Within 1.5 eV of the Fermi level the density of states, per eV and atom and averaged over about 0.1 eV, is highest (1.44) at −0.50 eV. It stays above half of that from −1.58 to +0.13 eV, which reaches beyond those 1.5 eV. Within 1.5 eV of the Fermi level it is lowest (0.62) at +0.35 eV.", "The remaining notes are on the crystal's structure and ground state.", "The magnetic order is undecided, since the lowest states are too close to rank with confidence. DFT often gives a metal weak moments that the real one lacks, so this one's may not be real."]}, "run_times": {"this_property": ["Our DFT code, r²SCAN single point with density of states (18 atoms, 5×5×5 k-mesh, 10×10×10 k-mesh for the density of states, spin-polarised): 3.4 min on 16 vCPUs (AMD EPYC)."]}}